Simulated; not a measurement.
{"formula": "V5Mo6Al", "space_group": "Cmmm", "property": "electric field gradients and quadrupole couplings", "method": {"name": "r²SCAN", "program": "dft", "known_error": "In our tests on 74 crystals, none a known magnet or with a U, 83 quadrupole couplings lay typically 10% from the measured ones, but small ones can be far off, and in four salts with nearly degenerate d orbitals Fe's Mössbauer splittings were mostly 1.6 to 3 times too large."}, "notes": ["The gradients are for atoms at rest. Vzz is the tensor's principal value of largest size. A coupling is the size of eQVzz/h, for the isotope's tabulated quadrupole moment Q (Stone, IAEA, INDC(NDS)-0833, 2021). A site's number counts its element's sites in the structure's order.", "The gradients are those of the magnetic state, whose order, uneven filling of the orbitals or slight distortion can give a site a gradient or an asymmetry that the structure's symmetry forbids. Where it makes a site's atoms differ, the largest is given. An NQR line leaves out the hyperfine field of that order, which would split it.", "The remaining notes are on the crystal's structure and ground state.", "r²SCAN can give a metal moments that are too large, or that the real one lacks, and can choose the wrong order."], "caution": "Some of these results are doubtful; see the notes after them.", "values": {"sites": {"V1": {"Vzz_1e21_V_per_m2": 1.99, "asymmetry": 0.3, "isotope": "51V", "quadrupole_coupling_size_MHz": 2.5, "highest_NQR_line_MHz": 0.531}, "V2": {"Vzz_1e21_V_per_m2": 1.19, "asymmetry": 0.92, "isotope": "51V", "quadrupole_coupling_size_MHz": 1.5, "highest_NQR_line_MHz": 0.292}, "V3": {"Vzz_1e21_V_per_m2": 1.33, "asymmetry": 0.88, "isotope": "51V", "quadrupole_coupling_size_MHz": 1.68, "highest_NQR_line_MHz": 0.33}, "Mo1": {"Vzz_1e21_V_per_m2": 4.27, "asymmetry": 0.01, "isotope": "95Mo", "quadrupole_coupling_size_MHz": 2.27, "highest_NQR_line_MHz": 0.681}, "Mo2": {"Vzz_1e21_V_per_m2": 3.05, "asymmetry": 0.95, "isotope": "95Mo", "quadrupole_coupling_size_MHz": 1.62, "highest_NQR_line_MHz": 0.433}, "Al": {"Vzz_1e21_V_per_m2": 0.65, "asymmetry": 0.37, "Vzz_axis": "along a", "isotope": "27Al", "quadrupole_coupling_size_MHz": 2.31, "highest_NQR_line_MHz": 0.677}}}, "structure": {"cell": {"a": 4.409, "b": 9.279, "c": 8.563}, "sites": [["V", "2a", 0, 0, 0], ["V", "4i", 0, 0.3375, 0], ["V", "4j", 0, 0.3245, 0.5], ["Mo", "4l", 0, 0.5, 0.2537], ["Mo", "8n", 0, 0.1673, 0.2443], ["Al", "2d", 0, 0, 0.5]], "relaxed_in": "r²SCAN", "starting_structure": "a calculated one from the Alexandria database"}, "ground_state": {"method": "r²SCAN", "program": "dft", "energy_above_hull_meV_per_atom": 80, "magnetic_order": "ferrimagnetic"}, "notes_on_the_results": {"notes": ["By Löwdin's projections, Al's p orbital along the axis of Vzz holds 0.87 electrons, and the two across it 0.87 each on average. These counts move charge from anions to cations, so they compare only between sites with like neighbours, and to about 0.03 electron. In our tests an imbalance of under 0.2 electron followed the gradient poorly.", "At V1, V2, V3, Mo1 and Mo2, a coarser mesh of k-points may change the gradient by up to a quarter, or by 0.04 × 10²¹ V/m² where it is small.", "Where the asymmetry is near 1, Vzz's sign and axis say little."]}, "run_times": {"this_property": ["r²SCAN single point with electric field gradients, 2 runs (12 atoms, spin-polarised): 24 s (540 k-points) and 86 s (1,080 k-points) on 16 vCPUs (AMD EPYC).", "r²SCAN single point (12 atoms, 540 k-points, spin-polarised): 44 s on 16 vCPUs (AMD EPYC).", "Together these used 41 vCPU-minutes."]}}